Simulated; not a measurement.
{"material": "amorphous In₄₉Ga₁₉Sn₁₈Zn₁₄ oxide", "nominal_atomic_percent": {"Ga": 7.54, "In": 19.44, "O": 60.32, "Sn": 7.14, "Zn": 5.56}, "how_its_cells_were_made": "The learned potential PET-MAD-S 1.6 cooled 6 melts of about 99 atoms (starting temperature 2900 to 3500 K) at 65 to 77 K/ps, with its pressure corrected to DFT's, to 45% of their starting temperature, and then to 300 K in a few ps. VASP, in r²SCAN+rVV10 without spin, then relaxed each glass's atoms and volume at 0 K. Springs kept the hot anions from pairing. So fast a quench leaves more disorder than a real glass has, and the composition may really crystallise or unmix.", "cell": "Number 2 of 6. One cell's values scatter about the glass's.", "atoms_in_the_cell": {"Ga": 7, "In": 19, "O": 58, "Sn": 7, "Zn": 5}, "structure": {"method": "A learned potential's quench, last relaxed in r²SCAN+rVV10 by our DFT code.", "cubic_cell_side_angstrom": 10.823, "positions_angstrom": {"Ga": [[5.54, 0.73, 9.67], [1.68, 3.49, 1.54], [3.59, 8.19, 1.44], [8.06, 9.08, 10.06], [10.33, 1.66, 5.86], [5.28, 4.97, 4.97], [8.91, 9.24, 5.78]], "In": [[0.99, 9.54, 6.7], [1.96, 5.93, 10.44], [7.63, 6.57, 7.59], [1.7, 1.08, 3.57], [8.21, 4.07, 5.4], [2.16, 1.05, 8.81], [5.18, 6.36, 9.75], [3.36, 0.52, 0.9], [9.99, 1.44, 0.35], [3.68, 6.48, 6.91], [6.91, 7.25, 1.45], [5.88, 9.27, 7.44], [10.34, 6.09, 2.87], [10.02, 3.9, 8.36], [4.83, 2.54, 3.21], [4.72, 9.57, 3.79], [2.79, 5.95, 3.77], [8.33, 1.08, 8.16], [7.42, 1.0, 4.57]], "O": [[3.3, 5.63, 8.79], [3.57, 2.49, 7.57], [8.26, 9.92, 4.19], [2.84, 4.03, 0.18], [0.35, 10.1, 1.85], [7.17, 10.23, 8.9], [9.95, 1.99, 9.19], [9.07, 2.76, 6.85], [1.47, 9.89, 8.63], [3.11, 10.48, 2.83], [8.78, 3.24, 0.78], [0.17, 5.0, 9.87], [3.43, 4.64, 5.72], [5.39, 10.72, 0.48], [6.7, 5.3, 6.17], [7.48, 8.39, 6.48], [3.83, 1.66, 10.0], [7.94, 9.03, 1.18], [5.86, 2.69, 1.32], [2.93, 2.26, 2.26], [8.28, 5.02, 9.34], [3.76, 6.6, 0.53], [10.13, 8.12, 3.33], [4.49, 6.75, 4.95], [1.89, 7.51, 6.83], [6.58, 7.79, 10.26], [4.33, 4.65, 3.18], [0.85, 5.92, 4.54], [5.61, 4.34, 9.46], [8.92, 7.72, 9.0], [2.79, 9.33, 0.26], [5.25, 8.27, 2.31], [0.83, 2.6, 4.76], [2.57, 7.82, 2.93], [4.59, 10.8, 8.19], [8.61, 0.76, 1.92], [6.26, 5.37, 0.94], [9.53, 0.04, 6.59], [6.21, 3.26, 4.65], [1.11, 1.56, 7.06], [6.94, 1.95, 9.57], [3.52, 1.82, 4.99], [4.62, 9.95, 5.78], [9.37, 5.55, 6.84], [9.09, 2.1, 4.4], [5.81, 0.6, 3.36], [0.28, 2.38, 1.98], [6.65, 0.98, 6.52], [5.41, 7.28, 7.85], [0.98, 10.32, 4.79], [10.3, 8.17, 6.24], [8.94, 6.41, 1.29], [1.33, 5.26, 1.99], [9.69, 10.16, 10.31], [0.52, 7.54, 10.64], [0.97, 4.48, 7.15], [1.32, 0.79, 10.72], [8.99, 4.75, 3.63]], "Sn": [[9.6, 6.36, 10.28], [0.33, 6.31, 6.38], [2.18, 3.14, 6.18], [9.28, 9.72, 2.43], [0.8, 9.56, 10.6], [4.66, 1.09, 6.47], [7.06, 3.71, 10.72]], "Zn": [[9.33, 3.09, 2.66], [1.13, 8.96, 3.36], [6.72, 0.82, 1.48], [3.88, 3.56, 9.29], [4.47, 4.67, 1.23]]}}, "density": {"method": "The volume that VASP's r²SCAN+rVV10 gave after the learned potential's quench.", "known_error": "It was 4% from the measured density (root mean square) in 45 oxide glasses and dense films.", "g_per_cm3": 6.23}, "thermal_conductivity": {"method": "Calculated by the harmonic theory of Allen and Feldman, in r²SCAN+rVV10 without spin, by our plane-wave PAW DFT code. That relaxed the cell's atoms again at its volume, to 0.003 eV/Å, and found its force constants by perturbation theory, at 500 eV and Γ. They were interpolated to 4×4×4 wavevectors, with the long-ranged forces of the Born charges. A mode's diffusivity sums its couplings to the others by the heat flux, and we gave that sum's delta function a Gaussian's standard deviation of 1 meV, which is four spacings of the lower half of the modes. The modes have Bose–Einstein statistics, and the structure is frozen at every temperature. Anharmonicity, the long free paths of sound waves, any electrons' heat and a film's interfaces are left out.", "known_error": "It usually reads low, and it failed its check on films. For about 55 bulk oxide glasses at room temperature, it gave a median 0.8 of the measured value, and 0.65 to 1.1 for eight in ten. About a quarter of those were measured as diffusivities, which we multiplied by our own heat capacities. For 19 oxide and nitride films the median was 0.8 too, but that range was 0.5 to 1.6, and it predicted the changes between one laboratory's films no better than assuming none. In–Zn and In–Ga–Zn oxides read 0.45 to 0.75, and no oxide of Hf or Zr could be checked. Other temperatures are nearly unchecked, and the cold values can be much lower still, as Si₃N₄'s was at 100 K.", "at_300_k_w_per_m_k": 0.758, "along_x_y_and_z_at_300_k_w_per_m_k": [0.776, 0.731, 0.769], "by_temperature_w_per_m_k": {"100 K": 0.429, "150 K": 0.561, "200 K": 0.652, "250 K": 0.715, "300 K": 0.758, "400 K": 0.812, "500 K": 0.841, "600 K": 0.858}}, "dielectric_response": {"method": "Perturbation theory in r²SCAN+rVV10 by our DFT code, on a shifted 2×2×2 mesh, with the ions' part from the harmonic modes at Γ. One soft mode can dominate that part in a cell.", "known_error": "These weren't themselves checked against measurements. In 356 oxide cells both constants were a median 2% above those of a method in VASP, whose static constant erred by about 25% against measured oxides. That one was 1.6 to 1.8 times too high for five of nine films with much La or Zr, and only 0.4 to 0.6 of the four highest measured constants, those of Nb₂O₅, SrTa₂O₆, LaLuO₃ and a bismuth borate.", "electronic_dielectric_constant": 4.23, "static_dielectric_constant": 17.9, "mean_born_charges_e": {"Ga": 2.96, "In": 3.26, "O": -2.08, "Sn": 3.85, "Zn": 2.17}}, "run_times": ["r²SCAN+rVV10 relaxation, perturbation theory with a field and Allen–Feldman sums in our DFT code (96 atoms): 681 s on 16 vCPUs (AMD EPYC)."]}